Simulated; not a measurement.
{"formula": "CsYSnCl6", "space_group": "P312", "property": "effective masses", "method": {"name": "r²SCAN+rVV10 without spin–orbit coupling or phonons, as the bare bands' conductivity masses, averaged over each edge's carriers at 300 K", "program": "The DFT code and BoltzTraP2 26.3.1", "known_error": "We have no test on bands as narrow as its holes', whose masses depend strongly on the functional, and whose real carriers often hop as small polarons, while in our tests the electrons' masses of 12 semiconductors were 8% off HSE06's."}, "notes": ["A carrier's mass is the harmonic mean over directions.", "The distance to the next band is the least at one k-point, among the states within 0.1 eV of the edge.", "Spin–orbit coupling on its heavy atoms can change the masses markedly.", "Coordinates of k are in the reciprocal axes of the conventional cell.", "The remaining notes are on the crystal's structure and ground state.", "The gap of a halide in r²SCAN+rVV10 is typically 25 to 35% too narrow, by our tests.", "With spin–orbit coupling a gap in r²SCAN+rVV10 is usually too narrow, so it needn't be nearer the real one than the gap without."], "structure": {"cell": {"a": 7.229, "c": 7.199}, "sites": [["Cs", "1a", 0, 0, 0], ["Y", "1d", "1/3", "2/3", 0.5], ["Sn", "1f", "2/3", "1/3", 0.5], ["Cl", "6l", 0.0195, 0.3886, 0.2864]], "relaxed_in": "r²SCAN+rVV10", "starting_structure": "a calculated one from the Alexandria database"}, "values": {"electron_mass_mₑ": 2.5, "electron_masses_by_direction_mₑ": {"in the ab plane": 2.2, "along c": 3.6}, "electron_density_of_states_mass_mₑ": 3.3, "effective_density_of_conduction_states_at_300_K_per_cm3": 1.5e+20, "conduction_bottom_at": "near k = (0.67, −0.33, 0.25)", "distance_to_the_next_conduction_band_eV": 0.09, "hole_mass_mₑ": 9.5, "hole_masses_by_direction_mₑ": {"in the ab plane": 7.0, "along c": 33}, "hole_density_of_states_mass_mₑ": 10, "effective_density_of_valence_states_at_300_K_per_cm3": 8.2e+20, "valence_top_at": "near k = (0.67, −0.33, 0.25)", "distance_to_the_next_valence_band_eV": 1.54}, "ground_state": {"method": "r²SCAN+rVV10", "program": "dft", "energy_above_hull_meV_per_atom": 62, "magnetic_order": "none"}, "run_times": {"this_property": ["r²SCAN+rVV10 single point with band energies, 3 runs (9 atoms, 4×4×4 k-mesh): from 7 s (bands at 8 k-points) to 22 s (bands at 33 k-points) on 4 vCPUs, summing to 42 s.", "r²SCAN+rVV10 single point with band energies, 3 runs (9 atoms, 4×4×4 k-mesh): from 10 s (bands at 173 k-points) to 12 s (bands at 320 k-points) on 16 vCPUs (AMD EPYC), summing to 34 s.", "BoltzTraP2, band interpolation and Boltzmann transport (9 atoms, 6 bands, 190 irreducible k-points): 5 s on 4 vCPUs (AMD EPYC).", "Together these used 12 vCPU-minutes."]}}